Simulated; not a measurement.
{"material": "amorphous Ga₀.₇Ti₀.₃O₁.₆₅ on GaN", "family": "amorphous insulators on GaN and silicon carbide", "design": {"channel": "GaN", "host": "Ga", "guest": "Ti", "share": 0.3, "nitrogen": 0}, "what": "one periodic stack of amorphous Ga₀.₇Ti₀.₃O₁.₆₅ and GaN(0001), with two interfaces", "formula": "Ga152Ti14H18N120O85", "method": "Quenched from the melt with the learned potential PET-MAD, and partly relaxed in r²SCAN with the channel's inner planes held. The barriers use this stack's line-up, HSE06 edges for the channel, and dielectric-dependent PBE0 edges for the vibrating glass. The channel is two mirrored halves, whose backs are capped with hydrogen and face each other across a gap.", "check_against_measurements": {"summary": "Barriers for holes were compared with 18 photoemission values from three groups, mostly of simple oxides on GaN. A change of insulator within one group's values was 0.63 eV off, against 1.03 eV for predicting no change, but among the metal oxides alone it was hardly better than predicting no change. Barriers for electrons failed the same check (1.6 eV off, no better than no change), and oxynitrides, the interface's own dipole and the other properties are unchecked.", "properties": {"barrier for holes": {"bar": "missed, with an error in a change of 0.63 eV, where 0.5 was allowed and predicting no change gives 1.03", "least_change_taken_as_resolved": "0.65 eV"}}, "failed": {"barrier for electrons": "an error in a change of 1.63 eV, against a bar of 0.50 and 1.60 for predicting no change"}}, "known_limit": "Against 12 measured cases on GaN and SiC, ten of this method's conduction edges were within about 0.8 eV, as often high as low. MgO's was about 3 eV too low, and that of an oxide of Al and Ti 1.5 eV too high. So a change in the barrier for electrons between insulators was no better than predicting none.", "caveats": ["By our own rule, a cell is partly crystallised if its cations' strongest Bragg peak is over half a perfect crystal's. Glassy ones have 0.15 to 0.4 of it, and some lie between.", "The hybrid's gaps of these glasses can miss those of real films by about 2 eV either way. Silica's is 9.9 eV against a measured 8.9 (Afanas'ev and Stesmans, 2000), and MgO's barriers on GaN are 2.3 eV for holes and 0.1 for electrons, against a measured 1.2 and 2.8 (Supardan and colleagues, 2019)."], "against_photoemission": "This very pair wasn't compared. In the check's Ga₂O₃ on GaN, the insulator's conduction edge over the channel's valence edge is 0.38 eV below one group's measured value, and the barrier for holes is within 0.1 eV of one group's measured value. This design may miss by another amount.", "quench_ps": 14.1, "partly_crystallised": false, "strongest_bragg_peak_of_the_cations": 0.216, "barriers_ev": {"electrons": 1.0, "holes": 1.07}, "r2scan_gap_at_one_k_point_ev": 2.16, "largest_force_left_ev_angstrom": 0.153, "structure_from_learned_potential": {"lattice_angstrom": [[9.567, 5.524, 0.0], [-9.567, 5.524, 0.0], [0.0, 0.0, 45.943]], "sites_fractional": [["Ga", 0.9974, 0.5015, 0.6107], ["Ga", 0.166, 0.8323, 0.6097], ["Ga", 0.0062, 0.001, 0.6121], ["Ga", 0.1629, 0.33, 0.6101], ["Ga", 0.3291, 0.6628, 0.6092], ["Ga", 0.3339, 0.1684, 0.6098], ["Ga", 0.4972, 0.4986, 0.6115], ["Ga", 0.6606, 0.8283, 0.6108], ["Ga", 0.4948, 0.9945, 0.6115], ["Ga", 0.6625, 0.3309, 0.6112], ["Ga", 0.8301, 0.6668, 0.6103], ["Ga", 0.8322, 0.1678, 0.6102], ["N", 0.1644, 0.6655, 0.5958], ["N", 0.3323, 0.0001, 0.5967], ["N", 0.1663, 0.1661, 0.5961], ["N", 0.331, 0.4962, 0.5965], ["N", 0.4968, 0.8299, 0.5961], ["N", 0.5004, 0.3349, 0.5966], ["N", 0.6633, 0.6644, 0.5967], ["N", 0.8336, 0.9977, 0.5988], ["N", 0.6624, 0.1634, 0.5974], ["N", 0.8293, 0.4983, 0.5973], ["N", 0.9993, 0.8336, 0.5967], ["N", 0.9969, 0.3347, 0.5962], ["Ga", 0.1663, 0.6664, 0.5538], ["Ga", 0.3336, 0.0001, 0.5543], ["Ga", 0.1664, 0.1665, 0.5541], ["Ga", 0.3333, 0.4993, 0.5542], ["Ga", 0.4998, 0.8331, 0.5541], ["Ga", 0.5004, 0.334, 0.5543], ["Ga", 0.666, 0.6661, 0.5543], ["Ga", 0.8337, 0.9995, 0.5551], ["Ga", 0.6658, 0.1662, 0.5547], ["Ga", 0.8328, 0.4996, 0.5546], ["Ga", 0.0, 0.8338, 0.5543], ["Ga", 0.9997, 0.3339, 0.5541], ["N", 0.0, 0.5, 0.5402], ["N", 0.1667, 0.8333, 0.5402], ["N", 0.0, 0.0, 0.5402], ["N", 0.1667, 0.3333, 0.5402], ["N", 0.3333, 0.6667, 0.5402], ["N", 0.3333, 0.1667, 0.5402], ["N", 0.5, 0.5, 0.5402], ["N", 0.6667, 0.8333, 0.5402], ["N", 0.5, 0.0, 0.5402], ["N", 0.6667, 0.3333, 0.5402], ["N", 0.8333, 0.6667, 0.5402], ["N", 0.8333, 0.1667, 0.5402], ["Ga", 0.0, 0.5, 0.4976], ["Ga", 0.1667, 0.8333, 0.4976], ["Ga", 0.0, 0.0, 0.4976], ["Ga", 0.1667, 0.3333, 0.4976], ["Ga", 0.3333, 0.6667, 0.4976], ["Ga", 0.3333, 0.1667, 0.4976], ["Ga", 0.5, 0.5, 0.4976], ["Ga", 0.6667, 0.8333, 0.4976], ["Ga", 0.5, 0.0, 0.4976], ["Ga", 0.6667, 0.3333, 0.4976], ["Ga", 0.8333, 0.6667, 0.4976], ["Ga", 0.8333, 0.1667, 0.4976], ["N", 0.1667, 0.6667, 0.4837], ["N", 0.3333, 1.0, 0.4837], ["N", 0.1667, 0.1667, 0.4837], ["N", 0.3333, 0.5, 0.4837], ["N", 0.5, 0.8333, 0.4837], ["N", 0.5, 0.3333, 0.4837], ["N", 0.6667, 0.6667, 0.4837], ["N", 0.8333, 1.0, 0.4837], ["N", 0.6667, 0.1667, 0.4837], ["N", 0.8333, 0.5, 0.4837], ["N", 0.0, 0.8333, 0.4837], ["N", 1.0, 0.3333, 0.4837], ["Ga", 0.1667, 0.6667, 0.4411], ["Ga", 0.3333, 1.0, 0.4411], ["Ga", 0.1667, 0.1667, 0.4411], ["Ga", 0.3333, 0.5, 0.4411], ["Ga", 0.5, 0.8333, 0.4411], ["Ga", 0.5, 0.3333, 0.4411], ["Ga", 0.6667, 0.6667, 0.4411], ["Ga", 0.8333, 1.0, 0.4411], ["Ga", 0.6667, 0.1667, 0.4411], ["Ga", 0.8333, 0.5, 0.4411], ["Ga", 0.0, 0.8333, 0.4411], ["Ga", 1.0, 0.3333, 0.4411], ["N", 0.0, 0.5, 0.4272], ["N", 0.1667, 0.8333, 0.4272], ["N", 0.0, 0.0, 0.4272], ["N", 0.1667, 0.3333, 0.4272], ["N", 0.3333, 0.6667, 0.4272], ["N", 0.3333, 0.1667, 0.4272], ["N", 0.5, 0.5, 0.4272], ["N", 0.6667, 0.8333, 0.4272], ["N", 0.5, 0.0, 0.4272], ["N", 0.6667, 0.3333, 0.4272], ["N", 0.8333, 0.6667, 0.4272], ["N", 0.8333, 0.1667, 0.4272], ["Ga", 0.0, 0.5, 0.3846], ["Ga", 0.1667, 0.8333, 0.3846], ["Ga", 0.0, 0.0, 0.3846], ["Ga", 0.1667, 0.3333, 0.3846], ["Ga", 0.3333, 0.6667, 0.3846], ["Ga", 0.3333, 0.1667, 0.3846], ["Ga", 0.5, 0.5, 0.3846], ["Ga", 0.6667, 0.8333, 0.3846], ["Ga", 0.5, 0.0, 0.3846], ["Ga", 0.6667, 0.3333, 0.3846], ["Ga", 0.8333, 0.6667, 0.3846], ["Ga", 0.8333, 0.1667, 0.3846], ["N", 0.1667, 0.6667, 0.3707], ["N", 0.3333, 1.0, 0.3707], ["N", 0.1667, 0.1667, 0.3707], ["N", 0.3333, 0.5, 0.3707], ["N", 0.5, 0.8333, 0.3707], ["N", 0.5, 0.3333, 0.3707], ["N", 0.6667, 0.6667, 0.3707], ["N", 0.8333, 1.0, 0.3707], ["N", 0.6667, 0.1667, 0.3707], ["N", 0.8333, 0.5, 0.3707], ["N", 0.0, 0.8333, 0.3707], ["N", 1.0, 0.3333, 0.3707], ["H", 0.3333, 1.0, 0.3484], ["H", 0.1667, 0.1667, 0.3484], ["H", 0.3333, 0.5, 0.3484], ["H", 0.5, 0.8333, 0.3484], ["H", 0.6667, 0.6667, 0.3484], ["H", 0.6667, 0.1667, 0.3484], ["H", 0.8333, 0.5, 0.3484], ["H", 0.0, 0.8333, 0.3484], ["H", 1.0, 0.3333, 0.3484], ["Ga", 0.9952, 0.4989, 0.9995], ["Ga", 0.1631, 0.8317, 0.0009], ["Ga", 0.999, 0.003, 0.9993], ["Ga", 0.1624, 0.3284, 0.9999], ["Ga", 0.3286, 0.6629, 0.0041], ["Ga", 0.3336, 0.1605, 0.9987], ["Ga", 0.4962, 0.498, 0.9997], ["Ga", 0.6657, 0.8347, 0.0025], ["Ga", 0.4987, 0.9999, 0.0015], ["Ga", 0.6644, 0.3313, 0.9996], ["Ga", 0.8288, 0.6665, 0.0017], ["Ga", 0.8316, 0.1675, 0.9992], ["N", 0.1606, 0.6631, 0.0145], ["N", 0.3304, 0.9942, 0.0151], ["N", 0.1688, 0.1653, 0.0134], ["N", 0.3297, 0.4946, 0.0143], ["N", 0.4974, 0.8322, 0.015], ["N", 0.4979, 0.3326, 0.0129], ["N", 0.6612, 0.6641, 0.0145], ["N", 0.8325, 0.0023, 0.014], ["N", 0.666, 0.1658, 0.0143], ["N", 0.829, 0.4992, 0.0142], ["N", 0.9959, 0.8352, 0.0138], ["N", 0.9985, 0.3339, 0.0136], ["Ga", 0.1649, 0.666, 0.0569], ["Ga", 0.333, 0.9994, 0.0569], ["Ga", 0.1675, 0.1665, 0.056], ["Ga", 0.333, 0.4983, 0.0568], ["Ga", 0.5, 0.8339, 0.0573], ["Ga", 0.4997, 0.333, 0.0559], ["Ga", 0.6657, 0.6658, 0.0569], ["Ga", 0.8341, 0.0012, 0.0565], ["Ga", 0.6672, 0.1668, 0.0566], ["Ga", 0.8327, 0.4994, 0.0565], ["Ga", 0.9997, 0.8343, 0.0564], ["Ga", 1.0, 0.3337, 0.0562], ["N", 0.0, 0.5, 0.0705], ["N", 0.1667, 0.8333, 0.0705], ["N", 0.0, 0.0, 0.0705], ["N", 0.1667, 0.3333, 0.0705], ["N", 0.3333, 0.6667, 0.0705], ["N", 0.3333, 0.1667, 0.0705], ["N", 0.5, 0.5, 0.0705], ["N", 0.6667, 0.8333, 0.0705], ["N", 0.5, 0.0, 0.0705], ["N", 0.6667, 0.3333, 0.0705], ["N", 0.8333, 0.6667, 0.0705], ["N", 0.8333, 0.1667, 0.0705], ["Ga", 0.0, 0.5, 0.1131], ["Ga", 0.1667, 0.8333, 0.1131], ["Ga", 0.0, 0.0, 0.1131], ["Ga", 0.1667, 0.3333, 0.1131], ["Ga", 0.3333, 0.6667, 0.1131], ["Ga", 0.3333, 0.1667, 0.1131], ["Ga", 0.5, 0.5, 0.1131], ["Ga", 0.6667, 0.8333, 0.1131], ["Ga", 0.5, 0.0, 0.1131], ["Ga", 0.6667, 0.3333, 0.1131], ["Ga", 0.8333, 0.6667, 0.1131], ["Ga", 0.8333, 0.1667, 0.1131], ["N", 0.1667, 0.6667, 0.127], ["N", 0.3333, 1.0, 0.127], ["N", 0.1667, 0.1667, 0.127], ["N", 0.3333, 0.5, 0.127], ["N", 0.5, 0.8333, 0.127], ["N", 0.5, 0.3333, 0.127], ["N", 0.6667, 0.6667, 0.127], ["N", 0.8333, 1.0, 0.127], ["N", 0.6667, 0.1667, 0.127], ["N", 0.8333, 0.5, 0.127], ["N", 0.0, 0.8333, 0.127], ["N", 1.0, 0.3333, 0.127], ["Ga", 0.1667, 0.6667, 0.1696], ["Ga", 0.3333, 1.0, 0.1696], ["Ga", 0.1667, 0.1667, 0.1696], ["Ga", 0.3333, 0.5, 0.1696], ["Ga", 0.5, 0.8333, 0.1696], ["Ga", 0.5, 0.3333, 0.1696], ["Ga", 0.6667, 0.6667, 0.1696], ["Ga", 0.8333, 1.0, 0.1696], ["Ga", 0.6667, 0.1667, 0.1696], ["Ga", 0.8333, 0.5, 0.1696], ["Ga", 0.0, 0.8333, 0.1696], ["Ga", 1.0, 0.3333, 0.1696], ["N", 0.0, 0.5, 0.1835], ["N", 0.1667, 0.8333, 0.1835], ["N", 0.0, 0.0, 0.1835], ["N", 0.1667, 0.3333, 0.1835], ["N", 0.3333, 0.6667, 0.1835], ["N", 0.3333, 0.1667, 0.1835], ["N", 0.5, 0.5, 0.1835], ["N", 0.6667, 0.8333, 0.1835], ["N", 0.5, 0.0, 0.1835], ["N", 0.6667, 0.3333, 0.1835], ["N", 0.8333, 0.6667, 0.1835], ["N", 0.8333, 0.1667, 0.1835], ["Ga", 0.0, 0.5, 0.2261], ["Ga", 0.1667, 0.8333, 0.2261], ["Ga", 0.0, 0.0, 0.2261], ["Ga", 0.1667, 0.3333, 0.2261], ["Ga", 0.3333, 0.6667, 0.2261], ["Ga", 0.3333, 0.1667, 0.2261], ["Ga", 0.5, 0.5, 0.2261], ["Ga", 0.6667, 0.8333, 0.2261], ["Ga", 0.5, 0.0, 0.2261], ["Ga", 0.6667, 0.3333, 0.2261], ["Ga", 0.8333, 0.6667, 0.2261], ["Ga", 0.8333, 0.1667, 0.2261], ["N", 0.1667, 0.6667, 0.2401], ["N", 0.3333, 1.0, 0.2401], ["N", 0.1667, 0.1667, 0.2401], ["N", 0.3333, 0.5, 0.2401], ["N", 0.5, 0.8333, 0.2401], ["N", 0.5, 0.3333, 0.2401], ["N", 0.6667, 0.6667, 0.2401], ["N", 0.8333, 1.0, 0.2401], ["N", 0.6667, 0.1667, 0.2401], ["N", 0.8333, 0.5, 0.2401], ["N", 0.0, 0.8333, 0.2401], ["N", 1.0, 0.3333, 0.2401], ["H", 0.3333, 1.0, 0.2623], ["H", 0.1667, 0.1667, 0.2623], ["H", 0.3333, 0.5, 0.2623], ["H", 0.5, 0.8333, 0.2623], ["H", 0.6667, 0.6667, 0.2623], ["H", 0.6667, 0.1667, 0.2623], ["H", 0.8333, 0.5, 0.2623], ["H", 0.0, 0.8333, 0.2623], ["H", 1.0, 0.3333, 0.2623], ["O", 0.3518, 0.2329, 0.7022], ["O", 0.3507, 0.1235, 0.9611], ["Ti", 0.4582, 0.4102, 0.8409], ["Ga", 0.7436, 0.8668, 0.7694], ["O", 0.6606, 0.1911, 0.9126], ["O", 0.6924, 0.5165, 0.7563], ["O", 0.0096, 0.3305, 0.6926], ["O", 0.8205, 0.9851, 0.8039], ["Ga", 0.037, 0.0811, 0.8766], ["O", 0.7184, 0.1554, 0.7995], ["O", 0.888, 0.8897, 0.8607], ["O", 0.1021, 0.1558, 0.7795], ["Ga", 0.755, 0.569, 0.7945], ["O", 0.1292, 0.2311, 0.9016], ["Ti", 0.1815, 0.158, 0.8144], ["O", 0.3279, 0.7839, 0.7494], ["O", 0.8763, 0.6421, 0.8587], ["O", 0.3371, 0.8253, 0.9193], ["Ti", 0.857, 0.16, 0.8181], ["O", 0.3348, 0.656, 0.9637], ["O", 0.1425, 0.9826, 0.8721], ["O", 0.825, 0.4953, 0.9145], ["O", 0.1656, 0.8262, 0.65], ["O", 0.6512, 0.1036, 0.697], ["O", 0.1649, 0.3366, 0.9591], ["Ga", 0.672, 0.1708, 0.8721], ["O", 0.6301, 0.7967, 0.6508], ["Ga", 0.0047, 0.6849, 0.6703], ["O", 0.789, 0.1197, 0.8556], ["O", 0.1499, 0.678, 0.6953], ["O", 0.0001, 0.0504, 0.9605], ["Ga", 0.3412, 0.0791, 0.8702], ["O", 0.8099, 0.6688, 0.9608], ["O", 0.5118, 0.9918, 0.9608], ["O", 0.4935, 0.496, 0.6522], ["O", 0.1297, 0.3175, 0.6493], ["O", 0.4809, 0.9574, 0.6506], ["O", 0.0871, 0.9464, 0.8088], ["Ga", 0.1501, 0.6949, 0.7355], ["Ga", 0.953, 0.6505, 0.941], ["O", 0.9602, 0.327, 0.9126], ["Ga", 0.1912, 0.3866, 0.7811], ["O", 0.9361, 0.7755, 0.6974], ["O", 0.0066, 0.3311, 0.7978], ["Ga", 0.2284, 0.9104, 0.9292], ["O", 0.2338, 0.0388, 0.7532], ["Ti", 0.9884, 0.1676, 0.936], ["O", 0.1317, 0.3356, 0.7424], ["Ti", 0.5705, 0.5565, 0.7357], ["O", 0.5551, 0.4354, 0.8757], ["Ga", 0.319, 0.8437, 0.6748], ["Ti", 0.9476, 0.3503, 0.728], ["O", 0.9153, 0.9333, 0.7491], ["Ga", 0.7452, 0.8726, 0.8864], ["O", 0.5199, 0.7228, 0.9183], ["Ga", 0.9036, 0.8919, 0.8207], ["O", 0.7466, 0.7262, 0.9069], ["O", 0.8994, 0.5501, 0.8056], ["Ti", 0.743, 0.4882, 0.8771], ["Ga", 0.7472, 0.258, 0.6744], ["O", 0.5976, 0.4354, 0.7056], ["O", 0.3075, 0.4963, 0.6935], ["Ga", 0.5074, 0.1496, 0.9401], ["O", 0.5741, 0.6938, 0.7624], ["Ga", 0.6811, 0.1253, 0.7585], ["Ti", 0.0674, 0.9144, 0.7667], ["Ga", 0.264, 0.3369, 0.7155], ["O", 0.8642, 0.1646, 0.7411], ["Ga", 0.6294, 0.953, 0.6764], ["O", 0.4919, 0.5184, 0.9577], ["O", 0.6246, 0.6813, 0.7011], ["Ga", 0.2054, 0.0772, 0.6766], ["Ga", 0.1439, 0.4801, 0.6683], ["O", 0.0519, 0.5139, 0.7499], ["Ga", 0.2583, 0.5616, 0.8331], ["O", 0.0517, 0.7823, 0.912], ["O", 0.0488, 0.7566, 0.7554], ["O", 0.5858, 0.8332, 0.8678], ["O", 0.8578, 0.1978, 0.9589], ["O", 0.8166, 0.969, 0.6858], ["Ga", 0.5002, 0.3457, 0.671], ["O", 0.2957, 0.3505, 0.8097], ["O", 0.0976, 0.1481, 0.7038], ["Ti", 0.4632, 0.6455, 0.6753], ["O", 0.1289, 0.807, 0.9617], ["O", 0.823, 0.3909, 0.7044], ["Ga", 0.9377, 0.443, 0.7845], ["O", 0.8438, 0.6844, 0.6501], ["O", 0.8275, 0.1713, 0.6507], ["O", 0.884, 0.0286, 0.9054], ["O", 0.1022, 0.4353, 0.8522], ["O", 0.4863, 0.0433, 0.8594], ["O", 0.7956, 0.3329, 0.7575], ["Ti", 0.8251, 0.3369, 0.9337], ["Ga", 0.3159, 0.4931, 0.9441], ["Ti", 0.4554, 0.8162, 0.9424], ["O", 0.2854, 0.9756, 0.6959], ["O", 0.4663, 0.8547, 0.8064], ["O", 0.3183, 0.7207, 0.8579], ["O", 0.0039, 0.5204, 0.6513], ["Ga", 0.0096, 0.1265, 0.7419], ["O", 0.4569, 0.7969, 0.6921], ["Ga", 0.4196, 0.6605, 0.8827], ["O", 0.038, 0.0254, 0.6529], ["Ti", 0.6603, 0.6863, 0.9416], ["O", 0.6619, 0.3014, 0.9601], ["O", 0.8091, 0.7561, 0.7938], ["Ti", 0.445, 0.7684, 0.7727], ["Ga", 0.1148, 0.386, 0.888], ["O", 0.9586, 0.5, 0.9598], ["O", 0.6448, 0.3193, 0.6522], ["O", 0.2835, 0.578, 0.7932], ["O", 0.3992, 0.4302, 0.7449], ["Ga", 0.978, 0.1534, 0.6717], ["O", 0.5474, 0.1792, 0.743], ["O", 0.2768, 0.5187, 0.9068], ["Ga", 0.4755, 0.8826, 0.8447], ["O", 0.0471, 0.1472, 0.8388], ["O", 0.3085, 0.634, 0.6493], ["Ga", 0.375, 0.1, 0.7263], ["O", 0.7401, 0.3473, 0.8594], ["Ti", 0.8014, 0.7919, 0.6806], ["Ga", 0.993, 0.8004, 0.8761], ["O", 0.4035, 0.5407, 0.852], ["O", 0.5978, 0.4788, 0.8171], ["O", 0.6586, 0.8267, 0.9621], ["O", 0.621, 0.935, 0.758], ["O", 0.3445, 0.2017, 0.8429], ["O", 0.3469, 0.1881, 0.6496], ["Ga", 0.6822, 0.37, 0.7317], ["O", 0.3604, 0.0744, 0.9099]]}, "structure_after_r2scan": {"lattice_angstrom": [[9.567, 5.524, 0.0], [-9.567, 5.524, 0.0], [0.0, 0.0, 45.943]], "sites_fractional": [["Ga", 0.0011, 0.5035, 0.6109], ["Ga", 0.1693, 0.8344, 0.6097], ["Ga", 0.0094, 0.0028, 0.6122], ["Ga", 0.1658, 0.3315, 0.6096], ["Ga", 0.3325, 0.6647, 0.6091], ["Ga", 0.3369, 0.1705, 0.61], ["Ga", 0.5004, 0.5001, 0.6114], ["Ga", 0.6639, 0.8302, 0.6106], ["Ga", 0.498, 0.9964, 0.6112], ["Ga", 0.6658, 0.3326, 0.6113], ["Ga", 0.8335, 0.6688, 0.6105], ["Ga", 0.8352, 0.1695, 0.6102], ["N", 0.1675, 0.6674, 0.5959], ["N", 0.3353, 0.0022, 0.5968], ["N", 0.1692, 0.1675, 0.596], ["N", 0.3342, 0.4978, 0.5964], ["N", 0.4997, 0.8316, 0.596], ["N", 0.5036, 0.3366, 0.5966], ["N", 0.6665, 0.6659, 0.5966], ["N", 0.8367, 0.9996, 0.5987], ["N", 0.6654, 0.1653, 0.5974], ["N", 0.8327, 0.5002, 0.5975], ["N", 0.0024, 0.8354, 0.5967], ["N", 0.9997, 0.3366, 0.5962], ["Ga", 0.1666, 0.6666, 0.5539], ["Ga", 0.3339, 0.0004, 0.5544], ["Ga", 0.1668, 0.1665, 0.5541], ["Ga", 0.3338, 0.4995, 0.5542], ["Ga", 0.5, 0.8333, 0.554], ["Ga", 0.5007, 0.3342, 0.5544], ["Ga", 0.6664, 0.6663, 0.5544], ["Ga", 0.8342, 0.9998, 0.5551], ["Ga", 0.6661, 0.1665, 0.5547], ["Ga", 0.8333, 0.4999, 0.5547], ["Ga", 0.0004, 0.8341, 0.5544], ["Ga", 0.0, 0.3343, 0.5541], ["N", 0.0, 0.5, 0.5402], ["N", 0.1667, 0.8333, 0.5402], ["N", 0.0, 0.0, 0.5402], ["N", 0.1667, 0.3333, 0.5402], ["N", 0.3333, 0.6667, 0.5402], ["N", 0.3333, 0.1667, 0.5402], ["N", 0.5, 0.5, 0.5402], ["N", 0.6667, 0.8333, 0.5402], ["N", 0.5, 0.0, 0.5402], ["N", 0.6667, 0.3333, 0.5402], ["N", 0.8333, 0.6667, 0.5402], ["N", 0.8333, 0.1667, 0.5402], ["Ga", 0.0, 0.5, 0.4976], ["Ga", 0.1667, 0.8333, 0.4976], ["Ga", 0.0, 0.0, 0.4976], ["Ga", 0.1667, 0.3333, 0.4976], ["Ga", 0.3333, 0.6667, 0.4976], ["Ga", 0.3333, 0.1667, 0.4976], ["Ga", 0.5, 0.5, 0.4976], ["Ga", 0.6667, 0.8333, 0.4976], ["Ga", 0.5, 0.0, 0.4976], ["Ga", 0.6667, 0.3333, 0.4976], ["Ga", 0.8333, 0.6667, 0.4976], ["Ga", 0.8333, 0.1667, 0.4976], ["N", 0.1667, 0.6667, 0.4837], ["N", 0.3333, 1.0, 0.4837], ["N", 0.1667, 0.1667, 0.4837], ["N", 0.3333, 0.5, 0.4837], ["N", 0.5, 0.8333, 0.4837], ["N", 0.5, 0.3333, 0.4837], ["N", 0.6667, 0.6667, 0.4837], ["N", 0.8333, 1.0, 0.4837], ["N", 0.6667, 0.1667, 0.4837], ["N", 0.8333, 0.5, 0.4837], ["N", 0.0, 0.8333, 0.4837], ["N", 1.0, 0.3333, 0.4837], ["Ga", 0.1667, 0.6667, 0.4411], ["Ga", 0.3333, 1.0, 0.4411], ["Ga", 0.1667, 0.1667, 0.4411], ["Ga", 0.3333, 0.5, 0.4411], ["Ga", 0.5, 0.8333, 0.4411], ["Ga", 0.5, 0.3333, 0.4411], ["Ga", 0.6667, 0.6667, 0.4411], ["Ga", 0.8333, 1.0, 0.4411], ["Ga", 0.6667, 0.1667, 0.4411], ["Ga", 0.8333, 0.5, 0.4411], ["Ga", 0.0, 0.8333, 0.4411], ["Ga", 1.0, 0.3333, 0.4411], ["N", 0.0, 0.5, 0.4272], ["N", 0.1667, 0.8333, 0.4272], ["N", 0.0, 0.0, 0.4272], ["N", 0.1667, 0.3333, 0.4272], ["N", 0.3333, 0.6667, 0.4272], ["N", 0.3333, 0.1667, 0.4272], ["N", 0.5, 0.5, 0.4272], ["N", 0.6667, 0.8333, 0.4272], ["N", 0.5, 0.0, 0.4272], ["N", 0.6667, 0.3333, 0.4272], ["N", 0.8333, 0.6667, 0.4272], ["N", 0.8333, 0.1667, 0.4272], ["Ga", 0.0, 0.5, 0.3846], ["Ga", 0.1667, 0.8333, 0.3846], ["Ga", 0.0, 0.0, 0.3846], ["Ga", 0.1667, 0.3333, 0.3846], ["Ga", 0.3333, 0.6667, 0.3846], ["Ga", 0.3333, 0.1667, 0.3846], ["Ga", 0.5, 0.5, 0.3846], ["Ga", 0.6667, 0.8333, 0.3846], ["Ga", 0.5, 0.0, 0.3846], ["Ga", 0.6667, 0.3333, 0.3846], ["Ga", 0.8333, 0.6667, 0.3846], ["Ga", 0.8333, 0.1667, 0.3846], ["N", 0.1667, 0.6667, 0.3707], ["N", 0.3333, 1.0, 0.3707], ["N", 0.1667, 0.1667, 0.3707], ["N", 0.3333, 0.5, 0.3707], ["N", 0.5, 0.8333, 0.3707], ["N", 0.5, 0.3333, 0.3707], ["N", 0.6667, 0.6667, 0.3707], ["N", 0.8333, 1.0, 0.3707], ["N", 0.6667, 0.1667, 0.3707], ["N", 0.8333, 0.5, 0.3707], ["N", 0.0, 0.8333, 0.3707], ["N", 1.0, 0.3333, 0.3707], ["H", 0.3333, 1.0, 0.3484], ["H", 0.1667, 0.1667, 0.3484], ["H", 0.3333, 0.5, 0.3484], ["H", 0.5, 0.8333, 0.3484], ["H", 0.6667, 0.6667, 0.3484], ["H", 0.6667, 0.1667, 0.3484], ["H", 0.8333, 0.5, 0.3484], ["H", 0.0, 0.8333, 0.3484], ["H", 1.0, 0.3333, 0.3484], ["Ga", 0.9973, 0.5008, 0.9996], ["Ga", 0.164, 0.8317, 0.0016], ["Ga", 0.0002, 0.0046, 0.999], ["Ga", 0.1655, 0.3311, 0.9995], ["Ga", 0.3306, 0.6651, 0.0035], ["Ga", 0.3324, 0.1571, 0.998], ["Ga", 0.4982, 0.4998, 0.9992], ["Ga", 0.6677, 0.8359, 0.0024], ["Ga", 0.5024, 0.0019, 0.0012], ["Ga", 0.6666, 0.3331, 0.999], ["Ga", 0.8307, 0.6682, 0.0011], ["Ga", 0.8346, 0.1699, 0.9986], ["N", 0.1628, 0.6638, 0.0148], ["N", 0.3333, 0.995, 0.0151], ["N", 0.1708, 0.1668, 0.0132], ["N", 0.3324, 0.4972, 0.0141], ["N", 0.4995, 0.8338, 0.0149], ["N", 0.4972, 0.3313, 0.0119], ["N", 0.6629, 0.6649, 0.0144], ["N", 0.8344, 0.0045, 0.0139], ["N", 0.6692, 0.1685, 0.014], ["N", 0.8301, 0.5006, 0.014], ["N", 0.9969, 0.8368, 0.014], ["N", 0.0011, 0.3355, 0.0135], ["Ga", 0.1653, 0.666, 0.057], ["Ga", 0.3335, 0.9997, 0.0569], ["Ga", 0.1678, 0.1667, 0.0558], ["Ga", 0.3332, 0.4987, 0.0566], ["Ga", 0.5001, 0.8341, 0.0571], ["Ga", 0.4994, 0.3327, 0.0555], ["Ga", 0.6659, 0.6658, 0.0568], ["Ga", 0.8344, 0.0017, 0.0564], ["Ga", 0.6677, 0.1672, 0.0564], ["Ga", 0.8327, 0.4997, 0.0564], ["Ga", 0.9994, 0.8344, 0.0565], ["Ga", 0.0002, 0.3338, 0.056], ["N", 0.0, 0.5, 0.0705], ["N", 0.1667, 0.8333, 0.0705], ["N", 0.0, 0.0, 0.0705], ["N", 0.1667, 0.3333, 0.0705], ["N", 0.3333, 0.6667, 0.0705], ["N", 0.3333, 0.1667, 0.0705], ["N", 0.5, 0.5, 0.0705], ["N", 0.6667, 0.8333, 0.0705], ["N", 0.5, 0.0, 0.0705], ["N", 0.6667, 0.3333, 0.0705], ["N", 0.8333, 0.6667, 0.0705], ["N", 0.8333, 0.1667, 0.0705], ["Ga", 0.0, 0.5, 0.1131], ["Ga", 0.1667, 0.8333, 0.1131], ["Ga", 0.0, 0.0, 0.1131], ["Ga", 0.1667, 0.3333, 0.1131], ["Ga", 0.3333, 0.6667, 0.1131], ["Ga", 0.3333, 0.1667, 0.1131], ["Ga", 0.5, 0.5, 0.1131], ["Ga", 0.6667, 0.8333, 0.1131], ["Ga", 0.5, 0.0, 0.1131], ["Ga", 0.6667, 0.3333, 0.1131], ["Ga", 0.8333, 0.6667, 0.1131], ["Ga", 0.8333, 0.1667, 0.1131], ["N", 0.1667, 0.6667, 0.127], ["N", 0.3333, 1.0, 0.127], ["N", 0.1667, 0.1667, 0.127], ["N", 0.3333, 0.5, 0.127], ["N", 0.5, 0.8333, 0.127], ["N", 0.5, 0.3333, 0.127], ["N", 0.6667, 0.6667, 0.127], ["N", 0.8333, 1.0, 0.127], ["N", 0.6667, 0.1667, 0.127], ["N", 0.8333, 0.5, 0.127], ["N", 0.0, 0.8333, 0.127], ["N", 1.0, 0.3333, 0.127], ["Ga", 0.1667, 0.6667, 0.1696], ["Ga", 0.3333, 1.0, 0.1696], ["Ga", 0.1667, 0.1667, 0.1696], ["Ga", 0.3333, 0.5, 0.1696], ["Ga", 0.5, 0.8333, 0.1696], ["Ga", 0.5, 0.3333, 0.1696], ["Ga", 0.6667, 0.6667, 0.1696], ["Ga", 0.8333, 1.0, 0.1696], ["Ga", 0.6667, 0.1667, 0.1696], ["Ga", 0.8333, 0.5, 0.1696], ["Ga", 0.0, 0.8333, 0.1696], ["Ga", 1.0, 0.3333, 0.1696], ["N", 0.0, 0.5, 0.1835], ["N", 0.1667, 0.8333, 0.1835], ["N", 0.0, 0.0, 0.1835], ["N", 0.1667, 0.3333, 0.1835], ["N", 0.3333, 0.6667, 0.1835], ["N", 0.3333, 0.1667, 0.1835], ["N", 0.5, 0.5, 0.1835], ["N", 0.6667, 0.8333, 0.1835], ["N", 0.5, 0.0, 0.1835], ["N", 0.6667, 0.3333, 0.1835], ["N", 0.8333, 0.6667, 0.1835], ["N", 0.8333, 0.1667, 0.1835], ["Ga", 0.0, 0.5, 0.2261], ["Ga", 0.1667, 0.8333, 0.2261], ["Ga", 0.0, 0.0, 0.2261], ["Ga", 0.1667, 0.3333, 0.2261], ["Ga", 0.3333, 0.6667, 0.2261], ["Ga", 0.3333, 0.1667, 0.2261], ["Ga", 0.5, 0.5, 0.2261], ["Ga", 0.6667, 0.8333, 0.2261], ["Ga", 0.5, 0.0, 0.2261], ["Ga", 0.6667, 0.3333, 0.2261], ["Ga", 0.8333, 0.6667, 0.2261], ["Ga", 0.8333, 0.1667, 0.2261], ["N", 0.1667, 0.6667, 0.2401], ["N", 0.3333, 1.0, 0.2401], ["N", 0.1667, 0.1667, 0.2401], ["N", 0.3333, 0.5, 0.2401], ["N", 0.5, 0.8333, 0.2401], ["N", 0.5, 0.3333, 0.2401], ["N", 0.6667, 0.6667, 0.2401], ["N", 0.8333, 1.0, 0.2401], ["N", 0.6667, 0.1667, 0.2401], ["N", 0.8333, 0.5, 0.2401], ["N", 0.0, 0.8333, 0.2401], ["N", 1.0, 0.3333, 0.2401], ["H", 0.3333, 1.0, 0.2623], ["H", 0.1667, 0.1667, 0.2623], ["H", 0.3333, 0.5, 0.2623], ["H", 0.5, 0.8333, 0.2623], ["H", 0.6667, 0.6667, 0.2623], ["H", 0.6667, 0.1667, 0.2623], ["H", 0.8333, 0.5, 0.2623], ["H", 0.0, 0.8333, 0.2623], ["H", 1.0, 0.3333, 0.2623], ["O", 0.3675, 0.243, 0.7024], ["O", 0.3443, 0.1054, 0.9604], ["Ti", 0.4802, 0.4229, 0.8407], ["Ga", 0.7621, 0.8796, 0.7702], ["O", 0.6796, 0.2039, 0.9121], ["O", 0.7109, 0.5295, 0.7565], ["O", 0.0174, 0.3342, 0.6923], ["O", 0.8424, 0.0012, 0.8042], ["Ga", 0.0555, 0.0925, 0.8765], ["O", 0.7412, 0.1707, 0.8005], ["O", 0.9087, 0.9027, 0.8611], ["O", 0.1259, 0.1709, 0.7793], ["Ga", 0.777, 0.5838, 0.7945], ["O", 0.143, 0.241, 0.902], ["Ti", 0.205, 0.1715, 0.8146], ["O", 0.3456, 0.7953, 0.749], ["O", 0.8995, 0.6572, 0.8591], ["O", 0.3388, 0.8435, 0.9207], ["Ti", 0.8816, 0.1768, 0.8188], ["O", 0.3379, 0.6621, 0.9631], ["O", 0.1661, 0.9981, 0.871], ["O", 0.8448, 0.5092, 0.9144], ["O", 0.173, 0.8312, 0.6499], ["O", 0.6585, 0.1121, 0.6966], ["O", 0.1732, 0.3431, 0.9588], ["Ga", 0.6938, 0.1842, 0.8718], ["O", 0.6359, 0.8014, 0.6506], ["Ga", 0.0144, 0.6903, 0.6707], ["O", 0.815, 0.1358, 0.8565], ["O", 0.1625, 0.6895, 0.6954], ["O", 0.0087, 0.0555, 0.9603], ["Ga", 0.364, 0.0951, 0.87], ["O", 0.8146, 0.6739, 0.9604], ["O", 0.5261, 0.0017, 0.9606], ["O", 0.503, 0.5018, 0.6521], ["O", 0.1367, 0.321, 0.6489], ["O", 0.4877, 0.9624, 0.6504], ["O", 0.106, 0.96, 0.8087], ["Ga", 0.167, 0.7079, 0.7356], ["Ga", 0.9663, 0.6654, 0.941], ["O", 0.9757, 0.3388, 0.9125], ["Ga", 0.2129, 0.3974, 0.7805], ["O", 0.9457, 0.7816, 0.6974], ["O", 0.0284, 0.3447, 0.7972], ["Ga", 0.2401, 0.9395, 0.9329], ["O", 0.2537, 0.0522, 0.7529], ["Ti", 0.9998, 0.1753, 0.9359], ["O", 0.1475, 0.3455, 0.742], ["Ti", 0.5879, 0.5685, 0.7358], ["O", 0.5753, 0.4475, 0.8757], ["Ga", 0.3275, 0.8516, 0.6749], ["Ti", 0.9635, 0.3607, 0.7282], ["O", 0.9343, 0.9462, 0.7497], ["Ga", 0.7628, 0.8852, 0.8859], ["O", 0.5276, 0.738, 0.9182], ["Ga", 0.9238, 0.9063, 0.8209], ["O", 0.7493, 0.7331, 0.9066], ["O", 0.9229, 0.5668, 0.8051], ["Ti", 0.7637, 0.502, 0.8768], ["Ga", 0.7601, 0.2674, 0.6747], ["O", 0.613, 0.4454, 0.706], ["O", 0.3152, 0.5014, 0.6928], ["Ga", 0.5218, 0.1564, 0.9389], ["O", 0.5935, 0.7075, 0.762], ["Ga", 0.6992, 0.1381, 0.7598], ["Ti", 0.088, 0.9294, 0.7667], ["Ga", 0.2802, 0.3469, 0.7154], ["O", 0.88, 0.1748, 0.7411], ["Ga", 0.6378, 0.9614, 0.6765], ["O", 0.4968, 0.5262, 0.9575], ["O", 0.6338, 0.6872, 0.7006], ["Ga", 0.2157, 0.0858, 0.6771], ["Ga", 0.1534, 0.4828, 0.6681], ["O", 0.0696, 0.5265, 0.7494], ["Ga", 0.277, 0.5715, 0.8326], ["O", 0.0623, 0.8115, 0.9138], ["O", 0.0656, 0.77, 0.7552], ["O", 0.6046, 0.8446, 0.8667], ["O", 0.8671, 0.2058, 0.9586], ["O", 0.8241, 0.9747, 0.6855], ["Ga", 0.5121, 0.3537, 0.6714], ["O", 0.318, 0.3634, 0.8094], ["O", 0.1112, 0.1558, 0.7035], ["Ti", 0.4728, 0.6526, 0.675], ["O", 0.1339, 0.8087, 0.9627], ["O", 0.8371, 0.4003, 0.7046], ["Ga", 0.9595, 0.457, 0.7845], ["O", 0.8532, 0.6913, 0.6501], ["O", 0.835, 0.1765, 0.6506], ["O", 0.8999, 0.0396, 0.9054], ["O", 0.1201, 0.4437, 0.8514], ["O", 0.5077, 0.0569, 0.8592], ["O", 0.8151, 0.3452, 0.7579], ["Ti", 0.8407, 0.3482, 0.9335], ["Ga", 0.3224, 0.5012, 0.9437], ["Ti", 0.4567, 0.8249, 0.9418], ["O", 0.2994, 0.9862, 0.6959], ["O", 0.4789, 0.867, 0.8061], ["O", 0.3358, 0.7311, 0.8577], ["O", 0.0131, 0.5252, 0.6515], ["Ga", 0.0267, 0.1382, 0.7422], ["O", 0.4669, 0.8037, 0.6917], ["Ga", 0.438, 0.6715, 0.882], ["O", 0.0458, 0.03, 0.6528], ["Ti", 0.6671, 0.6946, 0.9414], ["O", 0.6648, 0.309, 0.9593], ["O", 0.8239, 0.7685, 0.7947], ["Ti", 0.4621, 0.78, 0.7727], ["Ga", 0.129, 0.3954, 0.8876], ["O", 0.9653, 0.508, 0.9601], ["O", 0.654, 0.3254, 0.6523], ["O", 0.3043, 0.5894, 0.7926], ["O", 0.4149, 0.4444, 0.7447], ["Ga", 0.9869, 0.158, 0.6717], ["O", 0.565, 0.1914, 0.7437], ["O", 0.2909, 0.5289, 0.9061], ["Ga", 0.4923, 0.8939, 0.8444], ["O", 0.0693, 0.1602, 0.8388], ["O", 0.3169, 0.6381, 0.6491], ["Ga", 0.3942, 0.1108, 0.7261], ["O", 0.762, 0.3615, 0.8592], ["Ti", 0.8111, 0.798, 0.6806], ["Ga", 0.0192, 0.8162, 0.8759], ["O", 0.4234, 0.5527, 0.8515], ["O", 0.6207, 0.4892, 0.8171], ["O", 0.667, 0.8335, 0.9623], ["O", 0.64, 0.9481, 0.7589], ["O", 0.3674, 0.2155, 0.8421], ["O", 0.354, 0.1953, 0.6496], ["Ga", 0.6993, 0.3817, 0.7323], ["O", 0.3823, 0.0967, 0.9094]]}, "definitions": "The barrier for holes is the channel's valence edge less the insulator's, and that for electrons is the insulator's conduction edge less the channel's. By our own rule, the glass's valence edge passes over one filled level for every 20 anions, which in oxides usually puts it 0.2 to 0.7 eV under the highest, and with nitrogen can put it further. Its conduction edge passes over up to as many empty levels that are spread over fewer than ten atoms.", "run_times": ["r²SCAN and HSE06 on the channel's crystal (4 atoms): 11 s on 16 vCPUs (Intel Xeon).", "melt, quench and vibrations of the glass with PET-MAD, 6 runs (114 atoms): 1,312 to 3,942 s each on 4 vCPUs (AMD EPYC, Intel Xeon).", "r²SCAN relaxation of the glass in the DFT code, 6 runs (114 atoms): 257 to 960 s each on 16 vCPUs (AMD EPYC, Intel Xeon).", "levels of the glass in the DFT code, once with HSE06 and twice with dielectric-dependent PBE0, 6 runs (114 atoms): 387 to 901 s each on 16 vCPUs (AMD EPYC, Intel Xeon).", "melt and quench of the insulator on the channel with PET-MAD, 10 runs (299 atoms): 1,217 to 10,978 s each on 16 vCPUs (AMD EPYC).", "r²SCAN relaxation of the stack in the DFT code, 10 runs (389 atoms): 311 to 1,018 s each on 16 vCPUs (AMD EPYC, Intel Xeon)."]}